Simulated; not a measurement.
{"material": "amorphous Si₅₅Y₃₆Mg₉ oxide", "nominal_atomic_percent": {"Mg": 3.3, "O": 63.37, "Si": 20.15, "Y": 13.19}, "how_its_cells_were_made": "The learned potential PET-MAD-S 1.6 cooled 6 melts of about 99 atoms (starting temperature 3800 to 4300 K) at 83 to 95 K/ps, with its pressure corrected to DFT's, to 45% of their starting temperature, and then to 300 K in a few ps. VASP, in r²SCAN+rVV10 without spin, then relaxed each glass's atoms and volume at 0 K. Springs kept the hot anions from pairing. So fast a quench leaves more disorder than a real glass has, and the composition may really crystallise or unmix.", "cell": "Number 4 of 6. One cell's values scatter about the glass's.", "atoms_in_the_cell": {"Mg": 3, "O": 61, "Si": 20, "Y": 12}, "structure": {"method": "A learned potential's quench, last relaxed in r²SCAN+rVV10 by our DFT code.", "cubic_cell_side_angstrom": 10.841, "positions_angstrom": {"Mg": [[1.06, 1.89, 4.26], [5.67, 7.0, 1.99], [7.25, 2.12, 8.66]], "O": [[7.93, 6.42, 9.73], [1.99, 3.53, 1.27], [5.27, 2.23, 9.41], [6.51, 2.1, 6.65], [1.44, 9.29, 2.0], [1.23, 2.12, 6.41], [10.06, 2.6, 8.34], [7.65, 0.22, 8.91], [9.63, 8.28, 10.3], [4.55, 4.32, 6.9], [6.59, 3.46, 3.25], [6.06, 10.38, 6.86], [7.0, 8.09, 5.67], [0.74, 9.89, 10.01], [4.26, 0.14, 2.33], [5.43, 0.83, 4.55], [5.24, 7.94, 3.7], [3.01, 4.97, 4.92], [3.53, 4.07, 9.82], [3.31, 9.78, 10.24], [10.67, 0.45, 4.73], [6.9, 0.69, 0.8], [7.6, 4.0, 8.17], [5.24, 3.02, 0.93], [6.75, 5.9, 4.53], [2.24, 8.78, 5.21], [8.51, 2.41, 10.43], [7.73, 8.7, 8.08], [8.66, 2.31, 2.21], [4.7, 5.18, 2.32], [8.82, 3.83, 4.51], [8.56, 5.05, 2.26], [4.01, 1.08, 6.67], [9.5, 9.14, 4.35], [4.1, 2.73, 3.23], [0.18, 2.1, 10.73], [0.76, 7.55, 8.53], [7.56, 7.65, 1.63], [4.18, 8.08, 1.27], [8.58, 10.67, 6.39], [9.24, 7.08, 6.5], [6.0, 4.85, 9.97], [0.09, 9.55, 6.65], [3.84, 7.2, 9.61], [0.58, 3.71, 3.89], [2.23, 0.61, 8.48], [5.65, 9.27, 10.36], [10.16, 4.59, 10.28], [4.66, 6.78, 5.99], [6.83, 6.21, 7.48], [10.48, 6.07, 4.47], [2.44, 6.14, 7.15], [1.08, 7.34, 0.15], [2.04, 6.91, 2.65], [10.28, 7.62, 2.14], [2.45, 1.09, 0.19], [0.85, 1.34, 2.32], [9.25, 0.04, 0.96], [1.47, 3.86, 8.3], [2.73, 0.72, 4.32], [10.52, 4.29, 6.38]], "Si": [[7.8, 7.48, 7.0], [2.07, 10.77, 9.9], [4.99, 3.62, 10.25], [10.36, 4.5, 4.79], [7.52, 10.24, 7.55], [9.88, 10.15, 5.59], [0.39, 3.17, 7.33], [0.3, 8.34, 9.83], [4.25, 8.42, 10.53], [7.12, 5.36, 8.9], [5.52, 0.9, 6.18], [9.99, 3.05, 9.93], [5.2, 3.67, 2.44], [4.13, 1.12, 3.61], [5.82, 7.18, 4.98], [8.19, 3.68, 2.98], [1.01, 7.75, 1.77], [1.36, 2.11, 1.0], [8.34, 1.38, 0.89], [3.64, 5.54, 6.25]], "Y": [[4.87, 0.52, 0.26], [2.03, 10.71, 6.31], [2.39, 4.82, 2.95], [2.18, 5.83, 9.3], [8.66, 7.18, 3.72], [6.72, 4.21, 6.1], [10.5, 10.36, 2.64], [3.3, 8.94, 3.27], [9.22, 6.27, 0.53], [3.3, 2.66, 7.99], [0.69, 7.4, 6.26], [7.78, 9.33, 10.71]]}}, "density": {"method": "The volume that VASP's r²SCAN+rVV10 gave after the learned potential's quench.", "known_error": "It was 4% from the measured density (root mean square) in 45 oxide glasses and dense films.", "g_per_cm3": 3.49}, "thermal_conductivity": {"method": "Calculated by the harmonic theory of Allen and Feldman, in r²SCAN+rVV10 without spin, by our plane-wave PAW DFT code. That relaxed the cell's atoms again at its volume, to 0.003 eV/Å, and found its force constants by perturbation theory, at 500 eV and Γ. They were interpolated to 4×4×4 wavevectors, with the long-ranged forces of the Born charges. A mode's diffusivity sums its couplings to the others by the heat flux, and we gave that sum's delta function a Gaussian's standard deviation of 1.3 meV, which is four spacings of the lower half of the modes. The modes have Bose–Einstein statistics, and the structure is frozen at every temperature. Anharmonicity, the long free paths of sound waves, any electrons' heat and a film's interfaces are left out.", "known_error": "It usually reads low, and it failed its check on films. For about 55 bulk oxide glasses at room temperature, it gave a median 0.8 of the measured value, and 0.65 to 1.1 for eight in ten. About a quarter of those were measured as diffusivities, which we multiplied by our own heat capacities. For 19 oxide and nitride films the median was 0.8 too, but that range was 0.5 to 1.6, and it predicted the changes between one laboratory's films no better than assuming none. In–Zn and In–Ga–Zn oxides read 0.45 to 0.75, and no oxide of Hf or Zr could be checked. Other temperatures are nearly unchecked, and the cold values can be much lower still, as Si₃N₄'s was at 100 K.", "at_300_k_w_per_m_k": 0.801, "along_x_y_and_z_at_300_k_w_per_m_k": [0.793, 0.766, 0.845], "by_temperature_w_per_m_k": {"100 K": 0.429, "150 K": 0.579, "200 K": 0.679, "250 K": 0.75, "300 K": 0.801, "400 K": 0.871, "500 K": 0.915, "600 K": 0.943}}, "dielectric_response": {"method": "Perturbation theory in r²SCAN+rVV10 by our DFT code, on a shifted 2×2×2 mesh, with the ions' part from the harmonic modes at Γ. One soft mode can dominate that part in a cell.", "known_error": "These weren't themselves checked against measurements. In 356 oxide cells both constants were a median 2% above those of a method in VASP, whose static constant erred by about 25% against measured oxides. That one was 1.6 to 1.8 times too high for five of nine films with much La or Zr, and only 0.4 to 0.6 of the four highest measured constants, those of Nb₂O₅, SrTa₂O₆, LaLuO₃ and a bismuth borate.", "electronic_dielectric_constant": 2.85, "static_dielectric_constant": 9.46, "mean_born_charges_e": {"Mg": 2.06, "O": -1.87, "Si": 3.22, "Y": 3.65}}, "run_times": ["r²SCAN+rVV10 relaxation, perturbation theory with a field and Allen–Feldman sums in our DFT code (96 atoms): 389 s on 16 vCPUs (AMD EPYC)."]}